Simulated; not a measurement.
{"formula": "TlInS2", "space_group": "R-3m", "property": "Bader charges", "method": {"name": "r²SCAN, with Bader's analysis of the density", "program": "our DFT code", "known_error": "In our tests on over 100 crystals, our DFT code's and VASP's mean charges of an element differed by 0.01 e in the median, and by about 0.3 e at most, in perchlorates, where our DFT code's match a calculation with all the electrons."}, "notes": ["A Bader charge is not an oxidation state: in a salt it's usually smaller, and in an alloy it also counts how the atoms share the space.", "Our own script averages the atoms' charges, and gives any maximum of the density on a bond between two like atoms of a non-metal or metalloid to those atoms.", "The values leave out spin–orbit coupling.", "The remaining notes are on the crystal's structure and ground state.", "The measured crystal that matches it was made under high pressure, and may be only metastable at normal pressure."], "caution": "The crystal's structure or ground state is in some doubt; see the notes after the results.", "values": {"mean_charges_e": {"Tl": 0.61, "In": 1.43, "S": -1.02}, "mean_basin_volumes_Å3": {"Tl": 28.8, "In": 15.4, "S": 26.4}}, "structure": {"cell": {"a": 3.871, "c": 22.428}, "sites": [["Tl", "3a", 0, 0, 0], ["In", "3b", 0, 0, 0.5], ["S", "6c", 0, 0, 0.2307]], "relaxed_in": "r²SCAN", "starting_structure": "a measured one from the Crystallography Open Database"}, "ground_state": {"method": "r²SCAN", "program": "our DFT code", "energy_above_hull_meV_per_atom": 0, "magnetic_order": "none"}, "notes_on_the_results": {"notes": ["The remaining notes are on the crystal's structure and ground state.", "Without spin–orbit coupling, a narrow gap in r²SCAN of a compound of Sb, Te, Hg or Tl can be too wide as well as too narrow."]}, "run_times": {"this_property": ["Our DFT code, r²SCAN single point with Bader charges (4 atoms, 400 k-points): 4 s on 4 vCPUs (AMD EPYC)."]}}